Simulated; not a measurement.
{"formula": "Mg2Ga7Al2", "space_group": "P-1", "property": "relaxed structure and formation energy", "method": {"name": "r²SCAN", "program": "dft", "known_error": "On alloys and other crystals with few anions or none in our tests, it missed measured formation enthalpies by 0.05 eV per atom and volumes by 1.5% on average. Its competing phases and elements may have used any of our builds. Put on one zero, their energies agreed within 0.13 meV per atom in nine of ten, but about one magnetic run in fifty ended in another state."}, "notes": ["DFT took every step of the relaxation. No distortion of lower symmetry was looked for, except any that an order of spins or orbitals brings, so the crystal may be unstable against one.", "The hull is built from a list of measured and predicted phases of these elements, in the same method. Most of those were relaxed by a learned potential and then loosely by DFT, which in a few left the potential's cell as it was.", "The states at the Fermi level are averaged over about 0.1 eV.", "A label such as Ga1 counts that element's sites, in the structure's order.", "The formation energy is relative to hcp Mg, α-Ga and fcc Al.", "Our list of phases has no other structure of this formula, so none was compared."], "caution": "Some of these results are doubtful; see the notes after them.", "structure": {"cell": {"a": 5.105, "b": 6.978, "c": 6.59, "alpha": 95.5, "beta": 67.08, "gamma": 80.1}, "sites": [["Mg", "2i", 0.3407, 0.1682, 0.1966], ["Ga", "1a", 0, 0, 0], ["Ga", "2i", 0.2207, 0.9402, 0.5602], ["Ga", "2i", 0.2285, 0.5992, 0.9784], ["Ga", "2i", 0.2624, 0.5697, 0.3761], ["Al", "2i", 0.253, 0.3161, 0.657]], "relaxed_in": "r²SCAN", "before_relaxation": {"source": "a calculated one from the Alexandria database", "space_group": "P-1", "cell": {"a": 5.018, "b": 6.569, "c": 7.039, "alpha": 80.18, "beta": 71.85, "gamma": 73.25}, "sites": [["Mg", "2i", 0.343, 0.1556, 0.1771], ["Ga", "1a", 0, 0, 0], ["Ga", "2i", 0.2322, 0.9008, 0.5791], ["Ga", "2i", 0.2456, 0.5779, 0.9411], ["Ga", "2i", 0.2522, 0.5613, 0.3725], ["Al", "2i", 0.2646, 0.2745, 0.7128]]}}, "values": {"formation_energy_eV_per_atom": 0.033, "energy_above_hull_meV_per_atom": 121, "cohesive_energy_eV_per_atom": 2.74, "band_gap_eV": 0.0, "states_at_fermi_level_per_eV_per_atom": 0.35, "unenhanced_sommerfeld_coefficient_mJ_per_K2_per_mol_of_atoms": 0.83, "density_g_per_cm3": 4.68, "volume_Å3_per_atom": 19.05, "magnetic_order": "none", "dimensions_of_bonding": 3, "is_polar": false, "nearest_neighbours_Å": {"Ga–Al": 2.61, "Ga–Ga": 2.63, "Mg–Ga": 2.83}, "neighbours": {"Mg": "9 Ga at 2.83 to 3.51 Å, 1 Al at 2.94 Å and 1 Mg at 3.02 Å", "Ga1": "4 Ga (2 at 2.63 and 2 at 2.81 Å) and 4 Mg (2 at 2.87 and 2 at 3.06 Å)", "Ga2": "4 Ga at 2.63 to 2.94 Å, 2 Al at 2.69 and 2.71 Å and 3 Mg (1 at 2.93, 1 at 2.96 and 1 at 3.26 Å)", "Ga3": "2 Al at 2.61 and 2.70 Å, 5 Ga at 2.70 to 3.01 Å and 2 Mg at 2.90 and 3.51 Å", "Ga4": "3 Al (1 at 2.66, 1 at 2.67 and 1 at 2.71 Å), 4 Ga at 2.69 to 2.93 Å and 2 Mg at 2.83 and 3.33 Å", "Al": "7 Ga at 2.61 to 2.71 Å and 1 Mg at 2.94 Å"}, "lowest_mixture_of_other_formulas": [{"formula": "Mg2Ga5", "space_group": "I4/mmm", "share_of_atoms": 0.636, "formation_energy_eV_per_atom": -0.137, "structure_is_from": "the Materials Project"}, {"formula": "Al", "share_of_atoms": 0.182}, {"formula": "Ga", "share_of_atoms": 0.182}], "energy_above_that_mixture_meV_per_atom": 121, "lower_form_from_a_second_start": {"space_group": "P-1", "cell": {"a": 5.371, "b": 7.395, "c": 6.161, "alpha": 69.12, "beta": 68.33, "gamma": 67.97}, "sites": [["Mg", "2i", 0.3933, 0.1726, 0.2518], ["Ga", "1a", 0, 0, 0], ["Ga", "2i", 0.1973, 0.8417, 0.5387], ["Ga", "2i", 0.2311, 0.5644, 0.9314], ["Ga", "2i", 0.2075, 0.5835, 0.3501], ["Al", "2i", 0.3016, 0.2626, 0.7512]]}}, "notes_on_the_results": {"notes": ["The crystal's relaxation moved far from the starting structure.", "Started from a learned potential's guess instead, DFT relaxes the crystal into another form, with space group P-1 and 18.54 Å³ per atom, which is 15 meV per atom lower, and which the energy above the hull doesn't count.", "Neighbours in that form: Mg has 7 Ga at 2.77 to 3.04 Å and 3 Al (1 at 3.02, 1 at 3.10 and 1 at 3.20 Å). Ga1 has 2 Al at 2.67 Å (180° apart), 2 Mg at 3.04 Å and 6 Ga (2 at 3.11, 2 at 3.13 and 2 at 3.14 Å). Ga2 has 4 Ga (2 at 2.54, 1 at 2.57 and 1 at 3.13 Å), 1 Al at 2.63 Å and 3 Mg (1 at 2.77, 1 at 2.89 and 1 at 2.98 Å). Ga3 has 6 Ga at 2.57 to 3.11 Å, 2 Al at 2.68 and 2.92 Å and 2 Mg at 2.89 and 2.97 Å. Ga4 has 5 Ga at 2.54 to 3.14 Å, 3 Al (1 at 2.75, 1 at 2.80 and 1 at 3.03 Å) and 1 Mg at 3.03 Å. Al has 7 Ga at 2.63 to 3.03 Å and 3 Mg (1 at 3.02, 1 at 3.10 and 1 at 3.20 Å). The shortest Mg–Mg distance is 3.47 Å.", "The other values and the later notes are of the crystal, and not of that form.", "No moments survive from a start with parallel spins."]}, "run_times": {"relaxation_and_ground_state": ["The learned potential PET-MAD, first guess at the structure, which DFT may not use (11 atoms): 10 s on 4 vCPUs (Intel Xeon).", "r²SCAN single point, 2 runs (11 atoms, spin-polarised): 19 s (60 k-points) and 20 s (48 k-points) on 4 vCPUs (AMD EPYC).", "r²SCAN single point, 6 runs (11 atoms): from 7 s (180 k-points, light settings) to 17 s (480 k-points) on 16 vCPUs (AMD EPYC), summing to 76 s.", "r²SCAN relaxation, 6 runs (11 atoms): from 13 s (80 k-points, 9 steps) to 60 s (480 k-points, 8 steps) on 16 vCPUs (AMD EPYC), summing to 3.0 min.", "r²SCAN single point with band energies (11 atoms, 240 k-points, bands at 554 k-points): 22 s on 16 vCPUs (AMD EPYC).", "Together these used 77 vCPU-minutes."]}}